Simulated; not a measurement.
{"formula": "CaGeO3", "space_group": "I4_1/a", "property": "point defect", "of": {"defect": "Li on Ca's site", "site": ["Ca", "8c", 0, 0, 0]}, "method": {"name": "HSE06 supercell at one k-point, with the atoms held where r²SCAN left them after a search in PBEsol, and corrected for its size", "program": "VASP 6.6.1, with our DFT code for the band gap and the permittivities, and pydefect 0.10.1 for the correction", "known_error": "Only two deep acceptors' levels were checked, which were 0.06 and 0.13 eV deeper than measured; it binds localised holes less deeply than our study in r²SCAN, by up to 2 eV in the widest gaps."}, "notes": ["VASP then ran HSE06 on six of the defect's structures and on the perfect cell, with the atoms held. Those are the states that were stable in r²SCAN or might become so, and the hybrid hasn't tested any other charge. The valence-band top is the perfect cell's highest level, moved by r²SCAN's step from its k-point to the true top, and the gap of 4.6 eV is HSE06's by our DFT code.", "The remaining notes are on the crystal's structure and ground state.", "The measured crystal that matches it was made under high pressure, and may be only metastable at normal pressure.", "The gap in r²SCAN is typically 20 to 30% too narrow, by our tests."], "caution": "Some of these results are doubtful; see the notes after them.", "structure": {"origin_choice": 2, "cell": {"a": 12.519, "c": 12.363}, "sites": [["Ca", "8c", 0, 0, 0], ["Ca", "8e", 0, 0.25, 0.373], ["Ca", "16f", 0.1244, 0.0034, 0.2473], ["Ge", "4a", 0, 0.25, 0.125], ["Ge", "4b", 0, 0.25, 0.625], ["Ge", "8d", 0, 0, 0.5], ["Ge", "16f", 0.1266, 0.0148, 0.7429], ["O", "16f", 0.0305, 0.0666, 0.8292], ["O", "16f", 0.0406, 0.1468, 0.5346], ["O", "16f", 0.0423, 0.4569, 0.3606], ["O", "16f", 0.0677, 0.3332, 0.0331], ["O", "16f", 0.1391, 0.4739, 0.5563], ["O", "16f", 0.1717, 0.0384, 0.0503]], "relaxed_in": "r²SCAN", "starting_structure": "a measured one from the Crystallography Open Database"}, "values": {"stable_charges": null, "transition_levels": null}, "ground_state": {"method": "r²SCAN", "program": "our DFT code", "energy_above_hull_meV_per_atom": 0, "magnetic_order": "none"}, "notes_on_the_results": {"notes": ["Charges from +3 to −1 were calculated, in a supercell of 80 atoms whose images lie 10.8 Å apart. There, at one mean-value k-point, away from Γ, VASP relaxed 21 defect structures with PBEsol, and then, with r²SCAN, the best at each charge that the defect held. A relaxation stops, often at its first step in the second functional, once it is predicted to gain under 4 meV more in the first or 8 meV in the second, and that gain is counted. One that runs out of steps may have up to 50 meV left. The size correction (after Kumagai and Oba) uses a static permittivity of 10.0 to 10.4 by axis. Of three sites it is on the one that is lowest at a charge of −1, by 0.15 and 0.33 eV in PBEsol. Its other charges were started only there, and on another site its levels may differ.", "Its levels in HSE06 aren't settled, since not every run finished soundly.", "Counting from the valence-band top, the study from r²SCAN's energies, in the same gap, has (+3/+2) at 0.49 eV; (+2/0) unsettled at 0.50 eV; (0/−1) at 1.53 eV. That study's energy at a charge of 0 isn't plain r²SCAN's, whose self-interaction tends to spread a carrier. The trapped hole's energy is taken from its orbital, as calculated in the same structure without that carrier. Not all of that study's levels are settled.", "These further numbers aren't settled. By HSE06's own states, at +3, +2, +1, 0 and −1, (+3/+2) lies 0.71 eV above the valence-band top, (+2/0) lies 0.89 eV above the valence-band top and (0/−1) lies 0.93 eV above the valence-band top."]}, "run_times": {"this_property": ["Our DFT code, r²SCAN single point (80 atoms, 16 k-points): 16 s on 16 vCPUs (AMD EPYC).", "Our DFT code, HSE06 single point (80 atoms, 4 k-points): 3.2 min on 32 vCPUs (AMD EPYC).", "Our DFT code, r²SCAN single point with band energies (80 atoms, 3×3×3 k-mesh, bands at 4 k-points): 24 s on 16 vCPUs (AMD EPYC).", "Our DFT code, r²SCAN DFPT Γ-point phonons, permittivity and Born charges with their ground state (80 atoms, 16 k-points, further k-points of its own for the field's response): 5.7 min on 16 vCPUs (AMD EPYC).", "pydefect, finite-size charge corrections, 34 runs: 2 to 4 s each on 4 vCPUs, summing to 73 s.", "Its runs, timed or not, include those on the perfect crystal, and the semilocal search for the defect's structures."]}}